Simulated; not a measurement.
{"series": "added H (1 for each (1×1) cell), on bare fcc (110) faces of the class: metal", "what_changes": "the material, and with it the slab's cell and thickness", "about": "These values are gathered from the members' own records, and the series may have further members that aren't given here. A pair of members is compared in the methods that have both. The methods disagree on it if two put it in opposite orders, each by more than any stated margin, and it's otherwise too close to tell if one is within that margin. Signs are counted likewise. A percentage is null where the mean size is within the margin. Agreement between methods doesn't show that they're right.", "quantities": [{"quantity": "the mean energy of 1/2 H₂(g) → H(surface), in eV", "methods_and_checks": [{"for": ["bare Al(110), at 8.9 per nm²", "bare Cu(110), at 11.2 per nm²"], "about": "r²SCAN+rVV10, on the lowest structures that a search on learned potentials and DFT's relaxations found. A mean or a change counts from the starting surface. RPBE and rev-vdW-DF2 are single points on the r²SCAN+rVV10 structures and lattice, and of those only rev-vdW-DF2 has dispersion. The cell keeps the untreated lattice, so a modified layer can be strained. Energies have no zero-point, thermal or spin–orbit terms, and none is a barrier. Against measurements, r²SCAN+rVV10 overbound atoms on metals by a mean 12% of their bonds (28% for halogens), where RPBE erred by 5%, and its shifts of levels were off by 38%. Both missed our marks."}, {"for": ["bare Ni(110), at 11.8 per nm²"], "about": "r²SCAN+rVV10, on the lowest structures that a search on learned potentials and DFT's relaxations found. A mean or a change counts from the starting surface. The cell keeps the untreated lattice, so a modified layer can be strained. Energies have no zero-point, thermal or spin–orbit terms, and none is a barrier. Against measurements, r²SCAN+rVV10 overbound atoms on metals by a mean 12% of their bonds (28% for halogens), where RPBE erred by 5%, and its shifts of levels were off by 38%. Both missed our marks."}], "members": [{"member": "bare Al(110), at 8.9 per nm²", "note": "Back bonds broken in the cell: 6. Added atoms that lie beneath a neighbour: 0. Atoms other than H, N, O, S and halogens that lie over 1.2 Å from the starting places that they best match: 1 Al (up to 5.1 Å; 1 lifted by over 1.5 Å, and at most 1.8). New bonds among the surface's own atoms: 3 Al–Al.", "r²SCAN+rVV10": -0.03, "RPBE": 0.11, "rev-vdW-DF2": 0.01}, {"member": "bare Cu(110), at 11.2 per nm²", "note": "The added atoms lie on the surface, and break none of its back bonds.", "r²SCAN+rVV10": -0.31, "RPBE": -0.04, "rev-vdW-DF2": -0.17}, {"member": "bare Ni(110), at 11.8 per nm²", "note": "The added atoms lie on the surface, and break none of its back bonds. Its own record lists a doubt.", "r²SCAN+rVV10": -0.51, "RPBE": -0.25, "rev-vdW-DF2": -0.43}], "agreement": {"margin": 0.03, "RPBE against r²SCAN+rVV10": {"on_each_member's_sign": {"agree": 2, "disagree": 0, "too_close_to_tell": 1}, "on_each_pair's_order": {"agree": 3, "disagree": 0}, "mean_difference": 0.223, "mean_absolute_difference_as_percent_of_the_mean_size": 78.8, "mean_absolute_difference_in_changes_between_members_as_percent_of_their_mean_size": 27.1}, "rev-vdW-DF2 against r²SCAN+rVV10": {"on_each_member's_sign": {"agree": 2, "disagree": 0, "too_close_to_tell": 1}, "on_each_pair's_order": {"agree": 3, "disagree": 0}, "mean_difference": 0.0867, "mean_absolute_difference_as_percent_of_the_mean_size": 30.6, "mean_absolute_difference_in_changes_between_members_as_percent_of_their_mean_size": 20.8}}}, {"quantity": "the change of the work function, in eV", "methods_and_checks": [{"for": ["bare Al(110), at 8.9 per nm²"], "about": "r²SCAN+rVV10, on the lowest structures that a search on learned potentials and DFT's relaxations found. A mean or a change counts from the starting surface. RPBE and rev-vdW-DF2 are single points on the r²SCAN+rVV10 structures and lattice, and of those only rev-vdW-DF2 has dispersion. The cell keeps the untreated lattice, so a modified layer can be strained. Energies have no zero-point, thermal or spin–orbit terms, and none is a barrier. Against measurements, r²SCAN+rVV10 overbound atoms on metals by a mean 12% of their bonds (28% for halogens), where RPBE erred by 5%, and its shifts of levels were off by 38%. Both missed our marks. A rebuilt layer's shift of levels depends on the structure that its search ended in, which all the methods share. In 76 such layers a second search moved it by a mean 22% (0.24 eV) in r²SCAN+rVV10, and by up to 2 eV, with a change of sign. It moved 78 plain overlayers' shifts by a mean 4%, and seven of those by 0.05 to 0.5 eV."}, {"for": ["bare Cu(110), at 11.2 per nm²"], "about": "r²SCAN+rVV10, on the lowest structures that a search on learned potentials and DFT's relaxations found. A mean or a change counts from the starting surface. RPBE and rev-vdW-DF2 are single points on the r²SCAN+rVV10 structures and lattice, and of those only rev-vdW-DF2 has dispersion. The cell keeps the untreated lattice, so a modified layer can be strained. Energies have no zero-point, thermal or spin–orbit terms, and none is a barrier. Against measurements, r²SCAN+rVV10 overbound atoms on metals by a mean 12% of their bonds (28% for halogens), where RPBE erred by 5%, and its shifts of levels were off by 38%. Both missed our marks."}, {"for": ["bare Ni(110), at 11.8 per nm²"], "about": "r²SCAN+rVV10, on the lowest structures that a search on learned potentials and DFT's relaxations found. A mean or a change counts from the starting surface. The cell keeps the untreated lattice, so a modified layer can be strained. Energies have no zero-point, thermal or spin–orbit terms, and none is a barrier. Against measurements, r²SCAN+rVV10 overbound atoms on metals by a mean 12% of their bonds (28% for halogens), where RPBE erred by 5%, and its shifts of levels were off by 38%. Both missed our marks."}], "members": [{"member": "bare Al(110), at 8.9 per nm²", "r²SCAN+rVV10": 0.54, "RPBE": 0.55, "rev-vdW-DF2": 0.52}, {"member": "bare Cu(110), at 11.2 per nm²", "r²SCAN+rVV10": 0.71, "RPBE": 0.69, "rev-vdW-DF2": 0.61}, {"member": "bare Ni(110), at 11.8 per nm²", "note": "Its own record lists a doubt.", "r²SCAN+rVV10": 0.24, "RPBE": 0.16, "rev-vdW-DF2": 0.15}], "agreement": {"margin": 0.03, "RPBE against r²SCAN+rVV10": {"on_each_member's_sign": {"agree": 3, "disagree": 0}, "on_each_pair's_order": {"agree": 3, "disagree": 0}, "mean_difference": -0.03, "mean_absolute_difference_as_percent_of_the_mean_size": 7.4, "mean_absolute_difference_in_changes_between_members_as_percent_of_their_mean_size": 19.1}, "rev-vdW-DF2 against r²SCAN+rVV10": {"on_each_member's_sign": {"agree": 3, "disagree": 0}, "on_each_pair's_order": {"agree": 3, "disagree": 0}, "mean_difference": -0.07, "mean_absolute_difference_as_percent_of_the_mean_size": 14.1, "mean_absolute_difference_in_changes_between_members_as_percent_of_their_mean_size": 17.0}}}]}